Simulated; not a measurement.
{"formula": "Y3FeTe", "space_group": "P2_1/m", "property": "magnetic ground state among collinear orders", "method": {"name": "r²SCAN+rVV10", "program": "dft", "known_error": "On metals of V to Ni other than oxides and halides in our tests, it told rightly whether a magnet has a net moment or is an antiferromagnet in 82 of 96, made strong magnets' net moments 14% too large on average, and gave moments to 13 of 22 that have no magnetic order. Its competing phases and elements may have used any of our builds. Put on one zero, their energies agreed within 0.13 meV per atom in nine of ten, but about one magnetic run in fifty ended in another state."}, "notes": ["The moments are spins alone, and a site's is that within a sphere whose radius is about 0.4 of its atom's shortest bond.", "A label such as Y1 counts that element's sites, in the structure's order.", "The values with spin–orbit coupling rest on a further run, with no atom moved and the spins started along c. All the others leave it out.", "Plain r²SCAN's moments in the antiferromagnetic metals that we tested were about right where the measured ones are large, but 1 to 2 μB too high where those are about 2 μB or less. Plain r²SCAN also gives moments, small or large, to many metals that have no magnetic order."], "caution": "Some of these results are doubtful; see the notes after them.", "values": {"magnetic_order": "antiferromagnetic", "kind_of_order_is_decided_in_this_method": true, "net_moment_μB_per_formula_unit": 0.0, "site_moments_μB": {"Y1": [0.2, -0.2], "Y2": [0.05, -0.05], "Y3": [0.22, -0.22], "Fe": [2.56, -2.56]}, "with_spin_orbit": {"sizes_of_spin_moments_μB": {"Y": {"from": 0.07, "to": 0.22}, "Fe": 2.56}}, "without_it_on_the_same_k_points": {"sizes_of_spin_moments_μB": {"Y": {"from": 0.07, "to": 0.22}, "Fe": 2.56}}, "list_of_orders": [{"order": "the ground state's order (spins opposed in none of the Fe–Fe pairs at 2.43 Å, all at 7.72 Å and all at 8.07 Å)", "energy_meV_per_magnetic_atom": -17.7}, {"order": "spins opposed in none of the Fe–Fe pairs at 2.43 Å, all at 7.72 Å and none at 8.07 Å", "energy_meV_per_magnetic_atom": -8.2}, {"order": "parallel spins", "energy_meV_per_magnetic_atom": 0}, {"order": "spins opposed in none of the Fe–Fe pairs at 2.43 Å, none at 7.72 Å and all at 8.07 Å", "energy_meV_per_magnetic_atom": 9.1}, {"order": "spins opposed in all of the Fe–Fe pairs at 2.43 Å, none at 7.72 Å and all at 8.07 Å", "energy_meV_per_magnetic_atom": 253}]}, "structure": {"cell": {"a": 8.335, "b": 3.938, "c": 8.43, "beta": 108.17}, "sites": [["Y", "2e", 0.0677, 0.25, 0.231], ["Y", "2e", 0.315, 0.25, 0.9268], ["Y", "2e", 0.6747, 0.25, 0.4107], ["Fe", "2e", 0.0629, 0.25, 0.577], ["Te", "2e", 0.6244, 0.25, 0.7677]], "relaxed_in": "r²SCAN+rVV10", "starting_structure": "a calculated one from the Alexandria database"}, "ground_state": {"method": "r²SCAN+rVV10", "program": "dft", "energy_above_hull_meV_per_atom": 48}, "notes_on_the_results": {"notes": ["By their coarse meshes of k-points, the list's energies can be several meV off.", "Spins are parallel out to 6.07 Å, and opposed in all of the Fe–Fe pairs at 7.78 Å and in none at 7.88 Å. The spins form alternating (1 0 −1) layers, 6.8 Å apart. The pairs that Te bridges at over 140° are Y–Te–Y at 6.21 Å (153°), all opposed.", "This is the lowest state found from ten collinear starts. The list's distances and energies, per Fe, are from rougher runs with fewer k-points, on the structure relaxed from parallel spins. With the two compared states relaxed and with the full k-points, this state lies 28 meV per Fe below parallel spins. The list leaves out further states, from +158 up."]}}